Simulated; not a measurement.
{"film": "RhSi", "face": "MnP-type RhSi(011)", "precursor": "Rh(C2H4)2Cp", "co_reactants": ["SiHCl3", "H2"], "abbreviations": {"CpH": "cyclopentadiene, C5H6", "Cp": "cyclopentadienyl, C5H5"}, "about": "A calculated cycle of thermal atomic layer deposition (ALD), in growth on one face of the film itself, so it says nothing of nucleation on another material. Its values are calculated, and use a measurement only where they say so. The precursor and the process may never have been tried, and volatility wasn't calculated. * marks an adsorbed species, (g) a gas and (s) a solid. Formulas show which atoms are joined, and no multiple bonds.", "caveat": "In rev-vdW-DF2's tests of this slab with Cl, CO and an adatom, a finer k-mesh than the energies' moved an energy of adsorption by up to 0.02 eV (1.2%), and more held layers by 0.05 eV (3.8%), where the percentages are of those energies' mean size. The film is taken to be this form of the crystal, though it may grow in another, or be amorphous.", "series": ["Thermal ALD on MnP-type RhSi(011) with SiHCl3 and then H2, in which the metal's precursor changes", "Thermal ALD on MnP-type RhSi(011) from Rh(C2H4)2Cp, in which the co-reactant changes", "Thermal ALD from Rh(C2H4)2Cp and SiHCl3 and then H2, in which the film or its face changes"], "conditions": "Rh(C2H4)2Cp at 10 Pa for 2 s, then SiHCl3 at 100 Pa for 10 s, then H2 at 100 Pa for 10 s, each followed by 5 s in vacuum.", "method": {"slab": "The slab was cut from the crystal at rev-vdW-DF2's lattice (a = 5.570, b = 3.107, c = 6.393 Å), and is 7.0 Å thick, with its lowest 50% of atoms held and Si outermost. In rev-vdW-DF2 it had the lowest surface energy of 38 endings of 9 low-index faces that aren't polar, each in its smallest cell, at chemical potentials midway between those of the film's equilibria with its two neighbouring solids.", "dft": "Plane-wave PAW DFT in our DFT code. Each adsorbed fragment and each step was calculated alone on a slab about 11 to 14 Å wide. Learned potentials proposed poses and paths, and rev-vdW-DF2 gave the structures and the adsorbates' harmonic vibrations. r²SCAN+rVV10, optB88-vdW and RPBE are single points on those. optB88-vdW is close kin to rev-vdW-DF2, so their agreement shows little. RPBE has no dispersion, and can leave a molecule unbound on those structures, which acts as a false barrier to its landing, so its kinetics means little for bulky precursors.", "network": "The steps were listed by rule: the loss of each ligand, the scissions of small fragments, chosen transfers of H and of ligands, and the ways to volatile products. A step outside that list may be faster. A metal complex or silane that any of our cycles doses is taken only in the pose in which it lands, even where a step makes it on the face. Some have a form that is lower by 0.2 to about 2 eV, so such a step can be far too slow. A larger ligand breaks down only by the one or two routes that a rough search with the learned potential PET-MAD found easiest, and takes H in one order. That choice matters: for one Ru precursor, adding other cycles' carbon fragments cut the growth 7 to 600 times, and the precursor's own deposition thousands of times.", "rates": "Harmonic transition-state theory, on the adsorbates' own modes less a saddle's lowest, with those under 50 cm⁻¹ raised to that, and ideal gases with their full entropy. There's no tunnelling, and equivalent paths count once. Diffusion and a molecule's landing in its adsorbed state are assumed to have no barrier. An atom joins or leaves a solid, with no barrier, as a bare adatom. On a flat face a lone one usually lies well above the solid, so the last ligand may leave more easily at a real step or island. A metal atom can also do so with one of the face's O, as at a kink, and in a further run with one halogen. Either can give etching, which may or may not be real. Where DFT's layers of a compound film's own elements, or of Al or Zn, gather into islands, atoms also pass straight between those and the solids, which can speed etching as well as growth, though a step's values are a lone adatom's. Other atoms first have to leave theirs.", "simulation": "Our own mean-field rate equations, with 15 sites a nm² and nothing fitted to measurements, ran from the clean face for up to 100 cycles. Residues can go on building up for thousands, so even a growth that isn't marked as still changing may later fall, or stop. By-products never return, one with a metal, Si or B but no C or H leaves no faster than its vapour pressure in that functional allows (where it isn't also a reactant, and the calculated solids and 100 Pa of O2 can make it up; RPBE's is often many powers of ten above the others', and can give false etching), and the face keeps its structure. In a cycle, residues stay on top and block the face, and a solid that their chemical potentials favour is only noted. The precursor was also run by itself, on the steps that all its cycles on this face share, and once more with its metal's carbides, nitrides, oxides and phosphides free to grow and one atomic layer of the film within reach. Any carbon of its own can also become graphite, with no barrier, in a third such run, and in no other. In those three its own O, and its N except on a nitride, are crowded as its other fragments are. No other solid has a surface of its own, so the model can miss the growth of an oxide that ends a real window. The cycles ended sooner only where they repeated exactly, or were very slow to integrate. Any others are marked as still changing if their deposit varied by over 5% plus 0.005 atoms a nm² in the last 30, unless they swing. A swing's mean can depend on the time steps. The metal and each calculated compound of the film's two elements can grow, with no barrier to nucleation or to mixing, though a bare metal atom reaches a compound only through its pure solid, and one atomic layer of the earlier film can react in each cycle, or in the whole of a reactant's run by itself. Many windows rest on that depth. Si or B that nothing takes up stays adsorbed, so its dose limits itself by assumption. Bare foreign adatoms that are under 1e-20 a site name no solid, unless the face also holds islands of them, or bare carbon chains. A gas whose solids weren't calculated is assumed to have another halide's vapour pressure: RhCl3 takes RhI3's. In rev-vdW-DF2 at 300 °C, 37 pairs of one metal's like chlorides, bromides and iodides, of which at least one was under 100 Pa, differed by a mean 0.8 powers of ten (6% of the free energy of vaporisation), and Mo's and Rh's fluorides by up to 4.", "crowding": "A fragment's binding weakens as in DFT's layers of it, or of one with the same two or more atoms other than H, and steeply beyond the densest, which a small cell can make too sharp for a large ligand. Any other, and NH3, is raised by the layer's spreading pressure times its van der Waals footprint, and if it's volatile by at most its binding. Any attraction in DFT's layers is left out, unless single atoms gather into islands. A gas with a calculated vapour pressure counts as volatile above 1e-4 Pa, a sharp switch that can itself start or stop the growth. Only this cycle's own layers lend their curves, so another cycle on this face may crowd the same fragment differently. A molecule that may lie on top of the layer takes almost no room, so one that evaporates slowly can pile up past a layer. A metal complex's saddle is raised as its reactants are, and any other by the mean of its two sides. There are no hydrogen bonds between unlike species, so NH3 and H2O are hindered too much. In 5678 of our rev-vdW-DF2 calculations of a fragment or a saddle in a layer of another, made after this rule was chosen, the mean rise was 0.52 eV, and 0.80 eV by this rule, whose mean error was 0.50 eV (77% of the rises' mean size). 40% of those layers were of O, CO, Cl or F, and 75% on pure metals. A full layer can jam, since a step's products need their whole size in it, which can give a false lack of growth. Growth can be very sensitive to those sizes: making one residue 7% smaller cut one cycle's a hundredfold, and giving fragments that differ only in H their own sizes, in place of one, moved some onsets by over 200 K, in several functionals alike. The model also assumes that H crowds only H, that bare metal atoms crowd only each other, that a co-reactant's own O, N, halogen, Si, B, Al or Zn species crowd only each other (but for O beside a halide or oxide precursor), and that all the rest crowd each other. In DFT's layers those groups do crowd each other. The assumption stands in for a real layer's defects and for reactions on top of it, so the groups' amounts can add up to more than a real face holds. One further run has a single group. Where a layer was calculated in two cells, and its lone fragment binds more strongly in the wider one than in the narrower, that gain is left out, as is any smaller repulsion."}, "checks_against_measurements": ["This model missed our pass mark against published processes (70% of each outcome right, and temperatures within 50 K, better than guessing their median and 75% in order). So did an earlier version, whose cases guided its changes. It ran at its own doses, on flat faces, and is fitted to no case, but wasn't built blind to any. Growth counted, self-limited or not, at any temperature that the paper tried, unless one foreign solid stayed favoured. The figures are rev-vdW-DF2's. Its new cases are too few for a pass. Of 6 processes that grew the metal, it grew it in 3, but all of those are just old cases with one more dose. In 6 that grew an oxide or a nitride, it grew no metal, but nothing else either. For 7 precursors, its temperatures of decomposition were a mean 219 K from the published ones (42% of the absolute temperature; +162 K with its sign), or 120 K (23%; +40 K) if their carbon can become graphite, against 85 K for guessing their median. Many of the published ones are only upper bounds, and one is disputed. On the old cases, which are no test of the changes, it grew the metal in 19 of the 24 that did (RPBE in 4, and rev-vdW-DF2 in 2 if every adsorbate crowds every other), and wrongly in 3 of the 11 that didn't. It was off by 78 K (16%; +58 K) in 18 lowest reported temperatures of growth, against 47 K for guessing, and by 267 K (50%; +255 K) in 8 of decomposition, or 126 K (24%; +37 K) with graphite, against 86 K. Temperatures outside 50 to 650 °C count as those ends, and without graphite 9 of the 15 precursors didn't decompose below 650 °C. Most of the processes that grew the metal burn the ligands of Ru, Rh or Ir, and none confirms the model's growth from a chloride, or of a silicide or an aluminide.", "Against the tabulated enthalpies of 26 whole reactions of 12 precursors (halides, carbonyls and RuO₄), for each molecule of precursor, the mean absolute error was 1.57 eV (47% of the mean size) in rev-vdW-DF2, 1.59 (47%) in r²SCAN+rVV10, 1.94 (57%) in optB88-vdW and 1.76 (52%) in RPBE. Every one was too far uphill in every method, so the methods' spread doesn't show this error. VASP repeated three of them in all but RPBE, and was a further 0.05 to 0.36 eV uphill (2% to 13% of the error). In rev-vdW-DF2, 93 differences between them of over 0.3 eV (5.1 on average) were 15% off, and 95% had the right sign. So rev-vdW-DF2 missed our pass mark (0.5 eV and 15%). For 3 that burn two precursors' ligands, the mean absolute error was 5.53 eV (8.9% of the mean size) in rev-vdW-DF2, 4.46 (7.1%) in r²SCAN+rVV10, 5.67 (9.1%) in optB88-vdW and 4.88 (7.8%) in RPBE. So rev-vdW-DF2 missed our pass mark (the same).", "Against 15 barriers of small molecules on Ru, Rh, Ir and NiAl, derived from measurements (three are those of functionals that match molecular beams, one of them RPBE), the mean absolute error was 0.41 eV (46% of the mean size) in rev-vdW-DF2, 0.50 (55%) in r²SCAN+rVV10, 0.35 (39%) in optB88-vdW and 0.16 (18%) in RPBE. On average rev-vdW-DF2 put the 7 from the gas 0.56 eV (77%) too low, the 5 splittings on the surface 0.29 eV (31%) too low and the 3 recombinations 0.28 eV (22%) too high. In rev-vdW-DF2, 29 differences between them of over 0.2 eV (0.87 on average) were 58% off, and 86% had the right sign. So rev-vdW-DF2 missed our pass mark (0.2 eV and 25%, with differences under 50% off and 85% right in sign). RPBE met it. Trends between faces are barely tested. No measured case had a halogen, a precursor or a large ligand, or was on Mo or a silicide.", "Against 9 binding energies of H, O and small molecules on Ru, Rh and Ir, derived from measurements, the mean absolute error was 0.33 eV (29% of the mean size) in rev-vdW-DF2, 0.49 (43%) in r²SCAN+rVV10, 0.33 (29%) in optB88-vdW and 0.29 (25%) in RPBE. In rev-vdW-DF2, all of them were too strong. RPBE's error is mostly that of NH₃ and two alkanes, which it binds too weakly or not at all. In rev-vdW-DF2, 7 differences between them of over 0.2 eV (0.61 on average) were 25% off, and 100% had the right sign. So rev-vdW-DF2 missed our pass mark (0.2 eV and 25%, with differences under 50% off and 85% right in sign). Trends between faces are barely tested. No measured case had a halogen, a precursor or a large ligand, or was on Mo or a compound."], "this_network": {"fragments": 69, "steps": {"with a saddle": 89, "with no saddle on their lowest proposed path": 2, "with an estimated top": 4, "dropped, since a fragment of theirs falls apart by itself": 1}, "layers": 15}, "how_steps_are_given": "Each functional's list is the reaction energy and the barrier (electronic, in eV), and log10 of the rate constant per second at 200, 300 and 400 °C. All are for the bare face, and count from reactants that lie apart, so crowding changes them. A rate is the constant times each reactant's coverage, and a landing's is for one site at its dose's pressure. The bonds and the prefactor are rev-vdW-DF2's, and the prefactor goes with the electronic barrier at 300 °C. The lists of fastest steps rank only scissions, chosen transfers and desorption, and not additions or most other reverse steps, which may be faster.", "cycle": {"simulation": "rev-vdW-DF2's at 300 °C", "outcome": "self-limited growth", "its last cycle's balance for each Rh atom, to two figures, without traces but with side reactions, which an endless supply of gas can make huge": "Rh(C2H4)2Cp(g) + 1.1 SiHCl3(g) + 1.3 H2(g) → 0.085 Rh5Si3(s) + 0.56 RhSi(s) + 0.99 CpH(g) + 0.31 SiCl2(g) + 2 C2H4(g) + 2.8 HCl(g)", "route": "One closed route along that cycle's net flows, for one unit of RhSi. Others run beside it, so its net reaction needn't be the balance.", "net": {"reaction": "Rh(C2H4)2Cp(g) + SiHCl3(g) + 3/2 H2(g) → RhSi(s) + CpH(g) + 2 C2H4(g) + 3 HCl(g)", "electronic energy, and free energy at 200, 300 and 400 °C with each gas at 1 bar, in eV": {"rev-vdW-DF2": [0.94, -0.95, -1.33, -1.7], "r²SCAN+rVV10": [1.14, -0.74, -1.13, -1.5], "optB88-vdW": [1.12, -0.77, -1.15, -1.52], "RPBE": [0.55, -1.33, -1.72, -2.09]}, "agreement": "The functionals agree on the sign at 300 °C, where they differ by up to 0.59 eV, or 44% of its mean size.", "by_other_methods": {"about": "Enthalpy at 298 K, partly from measurement. The gases and the solid's free atoms are in each method, in Gaussians, with rev-vdW-DF2's vibrations. The atoms condense by their elements' measured enthalpies of sublimation (CRC Handbook, 2000), and a compound forms from its elements in rev-vdW-DF2. It has no spin–orbit coupling, whose lowering of a heavy atom would put deposition further downhill. No rate or simulation uses it. Against the tabulated enthalpies of 12 reductions of gaseous halides and oxides by H₂, the mean absolute error was 0.46 eV (20% of the mean size) in ωB97M-V, 0.55 (23%) in ωB97M(2) and 0.35 (15%) in CCSD(T). So ωB97M-V missed our pass mark (0.5 eV and 15%). On the 26 reactions by which the slabs' methods were checked, the mean absolute error was 0.72 eV (21% of the mean size) in ωB97M-V, 0.85 (25%) in ωB97M(2) and 0.32 (9.4%) in CCSD(T). On the 3 that burn ligands, the mean absolute error was 1.68 eV (2.7% of the mean size) in ωB97M-V, 1.68 (2.7%) in ωB97M(2) and 0.32 (2.1%) in CCSD(T) (on the 1 that gave a value). No scored case had Rh or Ir.", "enthalpy_at_25_°C_eV": {"CCSD(T)": 0.71, "ωB97M-V": 0.42, "ωB97M(2)": 1.06}}}, "doses": [{"dose": "Rh(C2H4)2Cp", "sum": "Rh(C2H4)2Cp(g) → Rh(Cp)* + 2 C2H4(g)", "steps": [{"step": "Rh(C2H4)2Cp(g) → Rh(C2H4)2(Cp)*", "rev-vdW-DF2": [-0.96, 0.0, 3.7, 3.7, 3.7], "r²SCAN+rVV10": [-1.12, 0.0, 3.7, 3.7, 3.7], "optB88-vdW": [-1.07, 0.0, 3.7, 3.7, 3.7], "RPBE": [0.36, 0.36, -6.0, -5.1, -4.4]}, {"step": "Rh(C2H4)2(Cp)* → Rh(C2H4)(Cp)* + C2H4*", "rev-vdW-DF2": [-1.66, 0.57, 8.7, 9.7, 10.4], "r²SCAN+rVV10": [-1.84, 0.61, 8.3, 9.4, 10.2], "optB88-vdW": [-1.64, 0.45, 10.0, 10.8, 11.3], "RPBE": [-1.43, 0.55, 8.9, 9.9, 10.6], "bonds_at_the_saddle": "Rh–C 2.96 Å", "log10_prefactor": 14.7}, {"step": "Rh(C2H4)(Cp)* → Rh(Cp)* + C2H4*", "rev-vdW-DF2": [-0.68, 0.54, 8.4, 9.4, 10.1], "r²SCAN+rVV10": [-0.73, 0.58, 8.0, 9.1, 9.9], "optB88-vdW": [-0.72, 0.47, 9.3, 10.1, 10.7], "RPBE": [-1.12, 0.38, 10.2, 10.9, 11.4], "bonds_at_the_saddle": "Rh–C 2.85 Å", "log10_prefactor": 14.2}, {"step": "C2H4* → C2H4(g)", "times": "2", "rev-vdW-DF2": [1.03, 1.03, 6.6, 8.4, 9.7], "r²SCAN+rVV10": [1.18, 1.18, 5.0, 7.1, 8.5], "optB88-vdW": [1.08, 1.08, 6.2, 8.1, 9.3], "RPBE": [0.53, 0.53, 12.0, 12.9, 13.1], "log10_prefactor": 17.5}]}, {"dose": "SiHCl3", "sum": "Rh(Cp)* + SiHCl3(g) → RhSi(s) + cyclo[CCHCHCHCH]* + 2 HCl(g) + Cl*", "steps": [{"step": "Rh(Cp)* → Rh(cyclo[CCHCHCHCH])* + H*", "rev-vdW-DF2": [0.37, 1.66, -4.0, -1.1, 0.9], "r²SCAN+rVV10": [0.38, 1.82, -5.6, -2.5, -0.3], "optB88-vdW": [0.35, 1.7, -4.4, -1.5, 0.6], "RPBE": [0.83, 2.05, -8.1, -4.5, -2.0], "bonds_at_the_saddle": "C–H 1.75 Å", "log10_prefactor": 13.5}, {"step": "Rh(cyclo[CCHCHCHCH])* → Rh* + cyclo[CCHCHCHCH]*", "rev-vdW-DF2": [1.17, 1.65, -3.7, -0.7, 1.4], "r²SCAN+rVV10": [1.27, 1.78, -5.1, -1.9, 0.4], "optB88-vdW": [1.08, 1.58, -3.0, -0.2, 1.9], "RPBE": [1.17, 1.59, -3.1, -0.2, 1.8], "bonds_at_the_saddle": "Rh–C 2.51 Å", "log10_prefactor": 13.8}, {"step": "SiHCl3(g) → SiHCl3*", "rev-vdW-DF2": [-0.49, 0.0, 4.8, 4.8, 4.8], "r²SCAN+rVV10": [-0.55, 0.0, 4.8, 4.8, 4.8], "optB88-vdW": [-0.58, 0.0, 4.8, 4.8, 4.8], "RPBE": [0.23, 0.23, -1.0, -0.4, 0.1]}, {"step": "SiHCl3* → SiCl3* + H*", "rev-vdW-DF2": [-0.98, 0.04, 11.8, 11.8, 11.9], "r²SCAN+rVV10": [-1.07, 0.04, 11.7, 11.8, 11.8], "optB88-vdW": [-0.94, 0.08, 11.4, 11.5, 11.6], "RPBE": [-0.59, 0.14, 10.7, 10.9, 11.1], "bonds_at_the_saddle": "Si–H 1.56 Å", "log10_prefactor": 12.2}, {"step": "SiCl3* → SiCl2* + Cl*", "note": "Its lowest proposed path had no saddle. Any further barrier is the height of a pose on that path over the lowest one.", "rev-vdW-DF2": [-0.65, 0.0, 13.0, 13.1, 13.1], "r²SCAN+rVV10": [-0.69, 0.0, 13.0, 13.1, 13.0], "optB88-vdW": [-0.64, 0.0, 13.0, 13.0, 12.9], "RPBE": [-0.79, 0.0, 13.0, 13.1, 13.1], "log10_prefactor": 13.1}, {"step": "SiCl2* → SiCl* + Cl*", "rev-vdW-DF2": [-0.04, 0.29, 9.8, 10.4, 10.7], "r²SCAN+rVV10": [-0.01, 0.32, 9.5, 10.1, 10.5], "optB88-vdW": [-0.05, 0.3, 9.7, 10.3, 10.7], "RPBE": [-0.3, 0.22, 10.6, 11.0, 11.2], "bonds_at_the_saddle": "Si–Cl 3.46 Å", "log10_prefactor": 12.9}, {"step": "SiCl* → Cl* + Si*", "rev-vdW-DF2": [-0.34, 0.39, 8.2, 8.9, 9.4], "r²SCAN+rVV10": [-0.35, 0.46, 7.4, 8.3, 8.9], "optB88-vdW": [-0.38, 0.4, 8.0, 8.7, 9.3], "RPBE": [-0.28, 0.49, 7.1, 8.0, 8.6], "bonds_at_the_saddle": "Si–Cl 2.31 Å", "log10_prefactor": 12.3}, {"step": "Cl* + H* → HCl*", "times": "2", "rev-vdW-DF2": [1.31, 1.39, -1.0, 1.5, 3.3], "r²SCAN+rVV10": [1.46, 1.57, -2.9, -0.1, 1.9], "optB88-vdW": [1.38, 1.49, -2.1, 0.6, 2.5], "RPBE": [1.33, 1.46, -1.7, 0.9, 2.8], "bonds_at_the_saddle": "Cl–H 1.41 Å", "log10_prefactor": 13.8}, {"step": "HCl* → HCl(g)", "times": "2", "rev-vdW-DF2": [0.34, 0.34, 10.8, 11.3, 11.7], "r²SCAN+rVV10": [0.37, 0.37, 10.4, 11.0, 11.4], "optB88-vdW": [0.37, 0.37, 10.4, 11.0, 11.4], "RPBE": [-0.01, 0.0, 13.0, 13.1, 13.1], "log10_prefactor": 14.3}, {"step": "Rh* → Rh(s)", "reaction_energy_eV": {"rev-vdW-DF2": -0.7, "r²SCAN+rVV10": -0.77, "optB88-vdW": -0.65, "RPBE": -0.54}}, {"step": "3/4 Rh(s) + Si* → 1/4 Rh3Si4(s)", "times": "4/3", "reaction_energy_eV": {"rev-vdW-DF2": -0.84, "r²SCAN+rVV10": -1.01, "optB88-vdW": -0.78, "RPBE": -0.84}}, {"step": "Rh3Si4(s) → 3 RhSi(s) + Si*", "times": "1/3", "reaction_energy_eV": {"rev-vdW-DF2": -0.31, "r²SCAN+rVV10": -0.2, "optB88-vdW": -0.33, "RPBE": -0.3}}]}, {"dose": "H2", "sum": "cyclo[CCHCHCHCH]* + 3/2 H2(g) + Cl* → CpH(g) + HCl(g)", "steps": [{"step": "H2(g) → H2*", "times": "3/2", "rev-vdW-DF2": [-0.05, 0.0, 5.8, 5.7, 5.7], "r²SCAN+rVV10": [-0.05, 0.0, 5.8, 5.7, 5.7], "optB88-vdW": [-0.07, 0.0, 5.8, 5.7, 5.7], "RPBE": [0.01, 0.01, 5.8, 5.7, 5.7]}, {"step": "H2* → 2 H*", "times": "3/2", "note": "Its top is the highest of several saddles.", "rev-vdW-DF2": [-0.52, 0.21, 8.6, 8.8, 9.0], "r²SCAN+rVV10": [-0.69, 0.15, 9.3, 9.4, 9.5], "optB88-vdW": [-0.55, 0.32, 7.4, 7.8, 8.1], "RPBE": [-0.46, 0.39, 6.7, 7.3, 7.7], "bonds_at_the_saddle": "H–H 1.30 Å", "log10_prefactor": 10.7}, {"step": "cyclo[CCHCHCHCH]* + H* → (Cp)*", "rev-vdW-DF2": [-0.29, 0.89, 4.0, 5.6, 6.7], "r²SCAN+rVV10": [-0.2, 1.11, 1.7, 3.7, 5.1], "optB88-vdW": [-0.28, 0.99, 3.0, 4.8, 6.0], "RPBE": [-0.39, 1.0, 2.9, 4.7, 5.9], "bonds_at_the_saddle": "C–H 1.78 Å", "log10_prefactor": 13.5}, {"step": "(Cp)* + H* → CpH*", "rev-vdW-DF2": [-0.48, 0.59, 6.4, 7.4, 8.1], "r²SCAN+rVV10": [-0.51, 0.64, 6.0, 7.0, 7.8], "optB88-vdW": [-0.42, 0.74, 4.9, 6.1, 7.0], "RPBE": [-0.36, 0.81, 4.1, 5.5, 6.4], "bonds_at_the_saddle": "C–H 1.64 Å", "log10_prefactor": 12.6}, {"step": "CpH* → CpH(g)", "rev-vdW-DF2": [1.77, 1.77, 0.4, 3.5, 5.7], "r²SCAN+rVV10": [2.01, 2.01, -2.1, 1.4, 3.9], "optB88-vdW": [1.75, 1.75, 0.6, 3.7, 5.8], "RPBE": [0.64, 0.64, 12.4, 13.1, 13.1], "log10_prefactor": 19.1}, {"step": "Cl* + H* → HCl*", "values": "as above"}, {"step": "HCl* → HCl(g)", "values": "as above"}]}]}, "competing_reactions": {"fastest_steps_of_each_reactant_and_ligand": {"Rh(C2H4)2(Cp)*": [{"step": "Rh(C2H4)2(Cp)* → Rh(C2H4)2Cp(g)", "rev-vdW-DF2": [0.96, 0.96, 8.6, 10.2, 11.3], "r²SCAN+rVV10": [1.12, 1.12, 6.9, 8.8, 10.1], "optB88-vdW": [1.07, 1.07, 7.4, 9.2, 10.4], "RPBE": [-0.36, 0.0, 13.0, 13.1, 13.1], "log10_prefactor": 18.7}, {"step": "Rh(C2H4)2(Cp)* → Rh(C2H4)(Cp)* + C2H4*", "values": "as above"}, {"step": "Rh(C2H4)2(Cp)* → Rh(cyclo[CCHCHCHCH])(C2H4)2* + H*", "rev-vdW-DF2": [-1.05, 0.64, 7.6, 8.5, 9.1], "r²SCAN+rVV10": [-1.13, 0.63, 7.8, 8.7, 9.3], "optB88-vdW": [-0.95, 0.71, 6.9, 7.9, 8.7], "RPBE": [-0.25, 0.65, 7.5, 8.4, 9.1], "bonds_at_the_saddle": "C–H 1.51 Å", "log10_prefactor": 14.2}], "SiHCl3*": [{"step": "SiHCl3* → SiHCl3(g)", "rev-vdW-DF2": [0.49, 0.49, 11.1, 11.9, 12.4], "r²SCAN+rVV10": [0.55, 0.55, 10.5, 11.4, 11.9], "optB88-vdW": [0.58, 0.58, 10.2, 11.1, 11.7], "RPBE": [-0.23, 0.0, 13.0, 13.1, 13.1], "log10_prefactor": 16.2}, {"step": "SiHCl3* → SiCl3* + H*", "values": "as above"}, {"step": "SiHCl3* → SiHCl2* + Cl*", "note": "Its top isn't a converged saddle, but is held where a learned potential's was.", "rev-vdW-DF2": [-1.49, 0.16, 10.7, 11.0, 11.2], "r²SCAN+rVV10": [-1.59, 0.19, 10.4, 10.7, 10.9], "optB88-vdW": [-1.37, 0.19, 10.4, 10.7, 10.9], "RPBE": [-1.2, 0.28, 9.4, 9.9, 10.3], "log10_prefactor": 12.3}], "H2*": [{"step": "H2* → H2(g)", "rev-vdW-DF2": [0.05, 0.05, 11.7, 11.7, 11.6], "r²SCAN+rVV10": [0.05, 0.05, 11.7, 11.7, 11.6], "optB88-vdW": [0.07, 0.07, 11.6, 11.5, 11.5], "RPBE": [-0.01, 0.0, 12.4, 12.3, 12.1], "log10_prefactor": 12.2}, {"step": "H2* → 2 H*", "values": "as above"}], "C2H4*": [{"step": "C2H4* → C2H4(g)", "values": "as above"}, {"step": "C2H4* → CH2CH* + H*", "rev-vdW-DF2": [0.37, 0.89, 4.9, 6.3, 7.3], "r²SCAN+rVV10": [0.35, 0.9, 4.8, 6.2, 7.2], "optB88-vdW": [0.33, 1.02, 3.5, 5.1, 6.3], "RPBE": [0.31, 1.12, 2.4, 4.2, 5.5], "bonds_at_the_saddle": "C–H 1.69 Å", "log10_prefactor": 14.1}, {"step": "C2H4* → 2 CH2*", "rev-vdW-DF2": [0.51, 1.67, -4.1, -1.1, 1.1], "r²SCAN+rVV10": [0.45, 1.79, -5.4, -2.1, 0.2], "optB88-vdW": [0.58, 1.76, -5.1, -1.9, 0.4], "RPBE": [0.75, 1.93, -6.9, -3.4, -0.9], "bonds_at_the_saddle": "C–C 2.08 Å", "log10_prefactor": 13.6}], "(Cp)*": [{"step": "(Cp)* → cyclo[CCHCHCHCH]* + H*", "rev-vdW-DF2": [0.29, 1.19, 1.5, 3.4, 4.8], "r²SCAN+rVV10": [0.2, 1.31, 0.2, 2.4, 3.9], "optB88-vdW": [0.28, 1.27, 0.6, 2.8, 4.3], "RPBE": [0.39, 1.39, -0.6, 1.7, 3.4], "bonds_at_the_saddle": "C–H 1.78 Å", "log10_prefactor": 13.9}, {"step": "(Cp)* → CHCHCHCHCH*", "rev-vdW-DF2": [0.46, 1.84, -6.0, -2.7, -0.4], "r²SCAN+rVV10": [0.33, 1.9, -6.7, -3.3, -0.9], "optB88-vdW": [0.52, 1.81, -5.7, -2.5, -0.2], "RPBE": [0.79, 1.83, -5.9, -2.6, -0.4], "bonds_at_the_saddle": "C–C 2.73 Å", "log10_prefactor": 13.4}]}, "the_precursor_alone": {"about": "One dose and purge of the precursor on the clean face at 400 °C, in rev-vdW-DF2's simulation.", "gases_given_off_less_taken_up_per_nm2": {"C2H4(g)": 7.7, "Rh(C2H4)2Cp(g)": -3.9, "CpH(g)": 1.1, "H2(g)": 0.84, "C2H2(g)": 0.12}, "left_on_each_nm2": {"cyclo[CCHCHCHCH]*": 2.1, "Rh(cyclo[CCHCHCHCH])*": 0.58, "CHCHCH*": 0.11}, "one_of_its_routes": "Rh(C2H4)2Cp(g) → Rh(cyclo[CCHCHCHCH])* + 2 C2H4(g) + 1/2 H2(g)", "steps": [{"step": "Rh(C2H4)2Cp(g) → Rh(C2H4)2(Cp)*", "values": "as above"}, {"step": "Rh(C2H4)2(Cp)* → Rh(C2H4)(Cp)* + C2H4*", "values": "as above"}, {"step": "Rh(C2H4)(Cp)* → Rh(Cp)* + C2H4*", "values": "as above"}, {"step": "Rh(Cp)* → Rh(cyclo[CCHCHCHCH])* + H*", "values": "as above"}, {"step": "C2H4* → C2H4(g)", "times": "2", "values": "as above"}, {"step": "2 H* → H2*", "times": "1/2", "note": "Its top is the highest of several saddles.", "rev-vdW-DF2": [0.52, 0.73, 6.4, 7.7, 8.5], "r²SCAN+rVV10": [0.69, 0.84, 5.3, 6.7, 7.7], "optB88-vdW": [0.55, 0.88, 4.9, 6.4, 7.5], "RPBE": [0.46, 0.84, 5.3, 6.7, 7.7], "bonds_at_the_saddle": "H–H 1.30 Å", "log10_prefactor": 14.1}, {"step": "H2* → H2(g)", "times": "1/2", "values": "as above"}]}, "by_thermodynamics": {"about": "Each reactant's most favourable overall reaction by itself or with the film, whatever its rate, among the calculated solids and this network's gases, by rev-vdW-DF2's free energy at 300 °C.", "Rh(C2H4)2Cp": {"reaction": "3/2 RhSi(s) + Rh(C2H4)2Cp(g) → 1/2 Rh5Si3(s) + 23/4 C(s) + 13/4 CH4(g)", "electronic energy, and free energy at 200, 300 and 400 °C with each gas at 1 bar, in eV": {"rev-vdW-DF2": [-5.26, -6.59, -6.85, -7.08], "r²SCAN+rVV10": [-5.41, -6.74, -7.0, -7.24], "optB88-vdW": [-5.3, -6.63, -6.89, -7.13], "RPBE": [-4.54, -5.87, -6.13, -6.37]}, "agreement": "The functionals agree on the sign at 300 °C, where they differ by up to 0.87 eV, or 13% of its mean size."}, "SiHCl3": {"reaction": "3/4 RhSi(s) + SiHCl3(g) → 1/4 Rh3Si4(s) + 3/4 SiCl4(g) + 1/2 H2(g)", "electronic energy, and free energy at 200, 300 and 400 °C with each gas at 1 bar, in eV": {"rev-vdW-DF2": [-0.01, -0.08, -0.09, -0.1], "r²SCAN+rVV10": [-0.02, -0.09, -0.1, -0.11], "optB88-vdW": [0.02, -0.05, -0.06, -0.07], "RPBE": [0.06, -0.01, -0.02, -0.03]}, "agreement": "The functionals agree on the sign at 300 °C, where they differ by up to 0.08 eV."}, "H2": "none"}, "decomposition_in_the_gas": {"method": "Single points in Gaussian bases in our DFT code, on PBE0-D3(BJ) structures, for the single steps that a search with the learned potential OrbMol-v2 found likeliest. Saddles have transition-state theory's rates, and bonds that break without one a ceiling, from rejoining at every collision. The rates are for 10 Pa of the vapour in 100 Pa of N2, and are forward ones alone, so less is lost where the products rejoin. Surfaces, chains and routes of several steps aren't counted, and can be far faster. Against 5 measured rates of silanes' and aluminium alkyls' eliminations at high pressure, the rates were off by a mean factor of 18.1 in ωB97M-V, 19.8 in PBE0-D3(BJ) and 86.0 in r²SCAN-D4. As free-energy barriers, in ωB97M-V, 8 differences between them of over 0.2 eV (0.68 on average) were 29% off, and 100% had the right sign. So ωB97M-V missed our pass mark (tenfold, with differences under 50% off and 85% right in sign). No transition metal's rate was checked, nor the slowing at low pressure. These rates aren't in the simulation.", "Rh(C2H4)2Cp": {"fastest_at_400_°C": "Rh(C2H4)2Cp → Rh(C2H4)Cp + C2H4", "log10 of a ceiling on the calculated channels' forward rate per second at 200, 300 and 400 °C": {"ωB97M-V": [0.8, 3.8, 5.6], "PBE0-D3(BJ)": [-0.7, 2.6, 4.8], "r²SCAN-D4": [-1.7, 1.7, 4.1], "ωB97M(2)": [-1.8, 1.7, 4.1], "CCSD(T)": [-0.9, 2.4, 4.7]}}, "SiHCl3": {"fastest_at_400_°C": "SiHCl3 → SiCl2 + HCl", "log10 of the calculated channels' forward rate per second at 200, 300 and 400 °C": {"ωB97M-V": [-18.0, -12.5, -8.6], "PBE0-D3(BJ)": [-16.2, -11.0, -7.4], "r²SCAN-D4": [-15.6, -10.5, -7.0], "ωB97M(2)": [-18.8, -13.1, -9.2], "CCSD(T)": [-18.4, -12.8, -8.9]}}, "H2": {"fastest_at_400_°C": "H2 → 2 H", "log10 of a ceiling on the calculated channels' forward rate per second at 200, 300 and 400 °C": {"ωB97M-V": [-39.8, -31.6, -25.8], "PBE0-D3(BJ)": [-38.0, -30.1, -24.5], "r²SCAN-D4": [-39.4, -31.3, -25.6], "ωB97M(2)": [-39.8, -31.6, -25.8], "CCSD(T)": [-40.2, -31.9, -26.1]}}}}, "simulated_growth": {"about": "Simulated every 25 °C. Growth is the metal's atoms a nm² in the last cycle, and counts from 0.15. It's unlimited, as in chemical vapour deposition, if it's over 30 or if a dose of the precursor by itself still deposits over a quarter as much after 200 to 1,900 s of it, on the shared steps, which lack any traps or routes that this cycle's add. That deposit may then still be changing, by tenfold or more. What one reactant deposits otherwise is named at about that share, and etching is a net loss of the metal. Such rates assume an endless supply of gas. Self-limited growth needn't be saturated, since the cycle may clear the residues that stop a reactant by itself. A window is where growth is self-limited, the metal's share of the deposit is within 9 at.% of the film's, the precursor doesn't go on depositing with its residues, and no foreign solid is named. One is named only if it's favoured at the end of every dose (in unlimited growth, of the precursor's), among the elements and the incomplete set of compounds, nearly all binary, that were calculated. The face also has to hold over one atom a nm² of each of its foreign elements, even if only in whole ligands, so a solid may be favoured within a window too. Of several, the one that gains most for each of its atoms is named, though another may be more stable. All four functionals put every checked deposition from a halide, a carbonyl or RuO4 too far uphill, by about half of its enthalpy's mean size, so a lack of growth, or etching, may be false even where they agree.", "doubt": "At 300 °C in rev-vdW-DF2; 400 °C in r²SCAN+rVV10 the deposit's ratio of Si to Rh is over an eighth off 1, so some or all of it is another silicide or the metal, though it counts as RhSi. The precursor's carbon has no sink in the model's main runs, so any that stays shuts the face, and limits the growth by assumption. A lack of deposition by the precursor alone, or a window's upper end, is therefore no sign that it's stable. In the other limit, if its carbon can also become graphite with no barrier, which may be too easy, the precursor alone first goes on depositing at 600 °C in rev-vdW-DF2. Only bare C atoms and chains become graphite, so any other fragments can jam the face, and delay that by over 100 K. In rev-vdW-DF2 at 350 to 400 °C a dose converts or removes nearly all of the main solid in the one layer within reach, so with a deeper reach it might go on. Whether rev-vdW-DF2 has a window rests on which adsorbates are assumed to crowd each other.", "rev-vdW-DF2": {"outcomes": {"50 to 250 °C": "no growth of RhSi", "275 to 300 °C": "self-limited growth", "325 °C": "self-limited growth, off the film's composition", "350 to 450 °C": "self-limited growth, off the film's composition; a dose converts or removes nearly all of the main solid within reach, so the amounts may depend on that assumed depth", "475 to 650 °C": "self-limited growth, off the film's composition"}, "°C": [100, 150, 200, 250, 300, 350, 400], "Rh in a cycle": [0, 0, 0, 0.085, 1.9, 2.7, 2.8], "Si in a cycle": [0, 0, 0, 0.085, 1.6, 1.5, 1.5], "Rh from the precursor alone, with no sink for its carbon": [0, 0, 0, 0.027, 0.0061, 0, 0], "Rh from the precursor alone, if its residues can form solids, and its carbon graphite, with no barrier": [0, 0, 0, 0.027, 0.0061, 0, 0], "C left in broken ligands by its first dose": [1.3, 1.0, 0.86, 0.94, 4.7, 12, 14], "at_250_°C_where_the_cycles_give_no_growth": {"left_on_each_nm2": {"Cl*": 3.7, "Rh(Cp)*": 2.2, "Rh(cyclo[CCHCHCHCH])*": 0.23, "Si*": 0.19}, "most_limiting_step": "Rh(cyclo[CCHCHCHCH])* → Rh* + cyclo[CCHCHCHCH]*, in the dose and purge of SiHCl3. Its barrier on the bare face is 1.65 eV. Made ten times faster both ways, it raises the growth a few cycles later from 0.085 to 0.26, the most of 21 tried that pile up no residue. Over the last 20 of 200 more cycles the mean growth is 0.26 with that haste, and 0.085 without. It makes a bare adatom, which real growth may not need."}}, "r²SCAN+rVV10": {"outcomes": {"50 to 300 °C": "no growth of RhSi", "325 to 400 °C": "self-limited growth", "425 to 450 °C": "self-limited growth, off the film's composition", "475 to 500 °C": "self-limited growth, off the film's composition; a dose converts or removes nearly all of the main solid within reach, so the amounts may depend on that assumed depth", "525 to 650 °C": "self-limited growth, off the film's composition"}, "°C": [100, 150, 200, 250, 300, 350, 400], "Rh in a cycle": [0, 0, 0, 0, 0.083, 1.8, 3.0], "Si in a cycle": [0, 0, 0, 0, 0.091, 1.7, 2.5], "Rh from the precursor alone, with no sink for its carbon": [0, 0, 0, 0, 0.025, 0.0088, 0], "Rh from the precursor alone, if its residues can form solids, and its carbon graphite, with no barrier": [0, 0, 0, 0, 0.025, 0.0088, 0], "C left in broken ligands by its first dose": [4.0, 3.1, 2.4, 2.1, 2.0, 4.5, 12], "at_300_°C_where_the_cycles_give_no_growth": {"left_on_each_nm2": {"SiCl2*": 2.7, "Rh(Cp)*": 2.4, "Si*": 1.9, "Cl*": 0.73}, "most_limiting_step": "Rh(Cp)* → Rh(cyclo[CCHCHCHCH])* + H*, in the dose and purge of SiHCl3. Its barrier on the bare face is 1.82 eV. Made ten times faster both ways, it raises the growth a few cycles later from 0.083 to 0.34, the most of 26 tried that pile up no residue. Over the last 20 of 200 more cycles the mean growth is 0.34 with that haste, and 0.083 without."}}, "optB88-vdW": {"outcomes": {"50 to 250 °C": "no growth of RhSi", "275 °C": "self-limited growth, off the film's composition", "300 °C": "self-limited growth, off the film's composition; a dose converts or removes nearly all of the main solid within reach, so the amounts may depend on that assumed depth", "325 to 650 °C": "self-limited growth, off the film's composition"}, "°C": [100, 150, 200, 250, 300, 350, 400], "Rh in a cycle": [0, 0, 0, 0.12, 1.6, 2.6, 2.8], "Si in a cycle": [0, 0, 0, 0.11, 0.86, 1.3, 1.4], "Rh from the precursor alone, with no sink for its carbon": [0, 0, 0, 0.027, 0.022, 0.008, 0], "Rh from the precursor alone, if its residues can form solids, and its carbon graphite, with no barrier": [0, 0, 0, 0.027, 0.022, 0.008, 0], "C left in broken ligands by its first dose": [0, 0.0075, 0.014, 0.16, 2.4, 11, 17], "at_250_°C_where_the_cycles_give_no_growth": {"left_on_each_nm2": {"Cl*": 4.9, "Rh(Cp)*": 2.4, "Rh(cyclo[CCHCHCHCH])*": 0.076}, "most_limiting_step": "Rh(Cp)* → Rh(cyclo[CCHCHCHCH])* + H*, in the dose and purge of SiHCl3. Its barrier on the bare face is 1.70 eV. Made ten times faster both ways, it raises the growth a few cycles later from 0.12 to 0.41, the most of 16 tried that pile up no residue. Over the last 20 of 200 more cycles the mean growth is 0.4 with that haste, and 0.12 without."}}, "RPBE": {"outcomes": {"50 to 650 °C": "no growth of RhSi"}, "°C": [100, 150, 200, 250, 300, 350, 400], "Rh in a cycle": [0, 0, 0, 0, 0, 0, 0], "Si in a cycle": [0, 0, 0, 0, 0, 0, 0], "Rh from the precursor alone, with no sink for its carbon": [0, 0, 0, 0, 0, 0, 0], "Rh from the precursor alone, if its residues can form solids, and its carbon graphite, with no barrier": [0, 0, 0, 0, 0, 0, 0], "C left in broken ligands by its first dose": [0, 0, 0, 0, 0, 0, 0], "at_400_°C_where_the_cycles_give_no_growth": {"left_on_each_nm2": {"Si*": 1.8}, "most_limiting_step": "Rh(C2H4)2(Cp)* → Rh(C2H4)(Cp)* + C2H4*, in the dose and purge of Rh(C2H4)2Cp. Its barrier on the bare face is 0.55 eV. Made ten times faster both ways, it raises the growth a few cycles later from 3.4e-06 to 2.3e-05, the most of 21 tried that pile up no residue. Over the last 20 of 200 more cycles the mean growth is 3.2e-05 with that haste, and 3.4e-06 without."}}, "rev-vdW-DF2, if every adsorbate crowds every other": {"50 to 250 °C": "no growth of RhSi", "275 to 650 °C": "self-limited growth, off the film's composition"}, "rev-vdW-DF2, if a metal atom can join or leave the film with one halogen, as at a kink": {"50 to 250 °C": "no growth of RhSi", "275 to 300 °C": "self-limited growth", "325 °C": "self-limited growth, off the film's composition", "350 to 450 °C": "self-limited growth, off the film's composition; a dose converts or removes nearly all of the main solid within reach, so the amounts may depend on that assumed depth", "475 to 650 °C": "self-limited growth, off the film's composition"}}, "one_simulated_cycle": {"about": "Cycle 34 of rev-vdW-DF2's simulation at 300 °C, on each nm². Only the largest amounts are given.", "doses": [{"dose": "Rh(C2H4)2Cp", "gases_given_off_less_taken_up": {"C2H4(g)": 3.8, "Rh(C2H4)2Cp(g)": -1.9, "H2(g)": 0.29, "CpH(g)": 0.2}, "left_after_its_purge": {"Cl*": 1.5, "Rh(Cp)*": 1.4, "Rh(cyclo[CCHCHCHCH])*": 0.61, "cyclo[CCHCHCHCH]*": 0.45}, "change_in_solids": {"RhSi(s)": -0.81, "Rh5Si3(s)": 0.27}}, {"dose": "SiHCl3", "gases_given_off_less_taken_up": {"SiHCl3(g)": -2.1, "HCl(g)": 0.9, "H2(g)": 0.76, "SiCl2(g)": 0.58, "CpH(g)": 0.31}, "left_after_its_purge": {"Cl*": 5.8, "cyclo[CCHCHCHCH]*": 1.1, "Rh(cyclo[CCHCHCHCH])*": 0.54, "Rh(Cp)*": 0.46}, "change_in_solids": {"RhSi(s)": 2.4, "Rh5Si3(s)": -0.28}}, {"dose": "H2", "gases_given_off_less_taken_up": {"HCl(g)": 4.3, "H2(g)": -3.5, "CpH(g)": 1.4, "cyclo[CH2CH2CH2CHCH](g)": 0.0068, "CH3CHCH2(g)": 0.0051}, "left_after_its_purge": {"Cl*": 1.5, "Rh(Cp)*": 0.48, "Rh(cyclo[CCHCHCHCH])*": 0.17, "cyclo[CCHCHCHCH]*": 0.12}, "change_in_solids": {"RhSi(s)": -0.53, "Rh5Si3(s)": 0.17}}]}, "simulated_window_up_to_400_°C": {"rev-vdW-DF2": "275 to 300 °C", "r²SCAN+rVV10": "325 to 400 °C", "optB88-vdW": "none", "RPBE": "none", "agreement": "The functionals disagree on whether there is one.", "rev-vdW-DF2, if every adsorbate crowds every other": "none", "rev-vdW-DF2, if a metal atom can join or leave the film with one halogen, as at a kink": "275 to 300 °C", "what the precursor's own deposition leaves of each window if its carbon can also become graphite with no barrier": {"rev-vdW-DF2": "275 to 300 °C", "r²SCAN+rVV10": "325 to 400 °C"}, "caveat": "Within rev-vdW-DF2's window, a long dose of the precursor by itself favours solid C. It might go on decomposing on that solid, which the model can't show, so a real window may end far lower.", "solids_within_a_cycle": "At 300 °C rev-vdW-DF2 favours solid C after Rh(C2H4)2Cp, by 0.91 eV an atom; and C after SiHCl3, by 0.80 eV an atom. The model keeps such atoms on top, for another dose to remove, so a real film may be less pure, or that solid.", "self-limited growth, without the window's other conditions": {"rev-vdW-DF2": "275 to 400 °C", "r²SCAN+rVV10": "325 to 400 °C", "optB88-vdW": "275 to 400 °C", "RPBE": "none"}}}